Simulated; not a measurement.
{"formula": "RbCrV2O7", "space_group": "P2/c", "property": "Bader charges", "method": {"name": "r²SCAN+U (U = 1 eV on Cr and 1 eV on V), with Bader's analysis of the density", "program": "our DFT code", "known_error": "In our tests on over 100 crystals, our DFT code's and VASP's mean charges of an element differed by 0.01 e in the median, and by about 0.3 e at most, in perchlorates, where our DFT code's match a calculation with all the electrons."}, "notes": ["Sites are numbered by element in the order of the structure's list, and are given only where an element's atoms differ by 0.05 e or more.", "A Bader charge is not an oxidation state: in a salt it's usually smaller, and in an alloy it also counts how the atoms share the space.", "Our own script averages the atoms' charges, and gives any maximum of the density on a bond between two like atoms of a non-metal or metalloid to those atoms.", "The remaining notes are on the crystal's structure and ground state.", "In our tests on oxides, the gap in r²SCAN with a U missed measured ones by 0.5 eV on average, and was about as often too wide as too narrow.", "r²SCAN+U can choose the wrong magnetic order, or give one to a crystal that really has none."], "caution": "The crystal's structure or ground state is in some doubt; see the notes after the results.", "values": {"mean_charges_e": {"Rb": 0.9, "Cr": 1.91, "V": 2.29, "O": -1.06}, "charges_of_unlike_sites_e": {"O1": -1.23, "O2": -0.86, "O3": -1.01, "O4": -1.21}, "mean_basin_volumes_Å3": {"Rb": 23.9, "Cr": 7.7, "V": 6.6, "O": 13.3}}, "structure": {"cell": {"a": 8.411, "b": 4.868, "c": 6.865, "beta": 101.07}, "sites": [["Rb", "2e", 0, 0.3911, 0.25], ["Cr", "2b", 0.5, 0.5, 0], ["V", "4g", 0.3305, 0.0036, 0.1239], ["O", "2f", 0.5, 0.7144, 0.25], ["O", "4g", 0.1543, 0.1231, 0.6219], ["O", "4g", 0.2966, 0.3219, 0.0214], ["O", "4g", 0.3886, 0.1593, 0.3882]], "relaxed_in": "r²SCAN+U (U = 1 eV on Cr and 1 eV on V)", "starting_structure": "a calculated one from the Materials Project"}, "ground_state": {"method": "r²SCAN+U", "program": "our DFT code", "energy_above_hull_meV_per_atom": 4, "magnetic_order": "ferromagnetic", "kind_of_order_is_decided_in_this_method": false}, "notes_on_the_results": {"notes": ["The remaining notes are on the crystal's structure and ground state.", "The magnetic order is undecided, since the lowest states are too close to rank with confidence."]}, "run_times": {"this_property": ["Our DFT code, r²SCAN+U single point with Bader charges (22 atoms, 192 k-points, spin-polarised): 54 s on 16 vCPUs (AMD EPYC)."]}}